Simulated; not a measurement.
{"formula": "MnRu5Al6", "space_group": "Cmmm", "property": "Bader charges", "method": {"name": "r²SCAN, with Bader's analysis of the density", "program": "our DFT code", "known_error": "In our tests on over 100 crystals, our DFT code's and VASP's mean charges of an element differed by 0.01 e in the median, and by about 0.3 e at most, in perchlorates, where our DFT code's match a calculation with all the electrons."}, "notes": ["Sites are numbered by element in the order of the structure's list, and are given only where an element's atoms differ by 0.05 e or more.", "A Bader charge is not an oxidation state: in a salt it's usually smaller, and in an alloy it also counts how the atoms share the space.", "Our own script averages the atoms' charges, and gives any maximum of the density on a bond between two like atoms of a non-metal or metalloid to those atoms.", "Electrons between the atoms, as in an electride, count as an atom's unless the density has a maximum there.", "The remaining notes are on the crystal's structure and ground state.", "r²SCAN can give a metal moments that are too large, or that the real one lacks, and can choose the wrong order."], "caution": "The crystal's structure or ground state is in some doubt; see the notes after the results.", "structure": {"cell": {"a": 4.204, "b": 12.682, "c": 6.03}, "sites": [["Mn", "2a", 0, 0, 0], ["Ru", "2d", 0, 0, 0.5], ["Ru", "4i", 0, 0.3418, 0], ["Ru", "4j", 0, 0.3353, 0.5], ["Al", "4l", 0, 0.5, 0.2652], ["Al", "8n", 0, 0.1726, 0.2564]], "relaxed_in": "r²SCAN", "starting_structure": "a calculated one from the Alexandria database"}, "values": {"mean_charges_e": {"Mn": 0.08, "Ru": -2.37, "Al": 1.96}, "charges_of_unlike_sites_e": {"Ru1": -2.36, "Ru2": -2.4, "Ru3": -2.34}, "mean_basin_volumes_Å3": {"Mn": 13.5, "Ru": 22.9, "Al": 5.5}}, "ground_state": {"method": "r²SCAN", "program": "our DFT code", "energy_above_hull_meV_per_atom": 14, "magnetic_order": "antiferromagnetic"}, "notes_on_the_results": {"notes": ["The remaining notes are on the crystal's structure and ground state.", "The crystal lies 14 meV per atom above another structure of this formula, one built by analogy with a form of FeRu₅Al₆, in space group Immm."]}, "run_times": {"this_property": ["Our DFT code, r²SCAN single point with Bader charges (24 atoms, 288 k-points, spin-polarised): 74 s on 16 vCPUs (AMD EPYC)."]}}